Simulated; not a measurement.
{"formula": "C10H10N4OS", "space_group": "P-1", "property": "band gap under pressure", "method": {"name": "r²SCAN+rVV10, from cells of slightly less and more volume with the shape and atoms relaxed, at 0 K", "program": "dft", "known_error": "In our tests of r²SCAN on nine mostly stiff crystals without moments, the gap's dE/d ln V was on average 1.0 eV from the measured one and its dE/dP 7 meV per GPa, though a soft crystal's error per GPa can be many times that."}, "notes": ["Its molecules, chains or layers are only weakly bound to one another, so the modulus, and any slope per GPa, is rough.", "The remaining notes are on the crystal's structure and ground state.", "In a crystal of molecules, the gap in r²SCAN+rVV10 was typically 35 to 45% narrower than by G₀W₀ in our tests."], "values": {"gap_slope_with_pressure_meV_per_GPa": -126, "gap_slope_with_log_volume_eV": 1.63, "least_direct_gap_slope_with_log_volume_eV": 1.3, "hydrostatic_bulk_modulus_GPa": 12.9}, "structure": {"cell": {"a": 5.702, "b": 7.647, "c": 12.485, "alpha": 81.31, "beta": 76.36, "gamma": 73.68}, "sites": [["C", "2i", 0.0009, 0.3227, 0.1519], ["C", "2i", 0.0424, 0.6083, 0.7452], ["C", "2i", 0.1437, 0.332, 0.3177], ["C", "2i", 0.17, 0.7666, 0.2122], ["C", "2i", 0.206, 0.7106, 0.1006], ["C", "2i", 0.2221, 0.1989, 0.113], ["C", "2i", 0.2551, 0.801, 0.3729], ["C", "2i", 0.2711, 0.4768, 0.7028], ["C", "2i", 0.3674, 0.2098, 0.279], ["C", "2i", 0.4069, 0.141, 0.1768], ["H", "2i", 0.0239, 0.7342, 0.0797], ["H", "2i", 0.1044, 0.0208, 0.5831], ["H", "2i", 0.1121, 0.383, 0.3979], ["H", "2i", 0.1439, 0.6319, 0.8964], ["H", "2i", 0.2566, 0.1426, 0.0344], ["H", "2i", 0.3046, 0.5665, 0.0972], ["H", "2i", 0.2709, 0.0207, 0.8088], ["H", "2i", 0.3038, 0.4455, 0.6176], ["H", "2i", 0.3159, 0.7909, 0.0401], ["H", "2i", 0.5114, 0.1646, 0.3275], ["O", "2i", 0.3821, 0.9824, 0.8632], ["N", "2i", 0.022, 0.8925, 0.3621], ["N", "2i", 0.0315, 0.1259, 0.7355], ["N", "2i", 0.3502, 0.7151, 0.2753], ["N", "2i", 0.4274, 0.4026, 0.7663], ["S", "2i", 0.3905, 0.8048, 0.4777]], "relaxed_in": "r²SCAN+rVV10", "starting_structure": "a measured one from the Crystallography Open Database"}, "ground_state": {"method": "r²SCAN+rVV10", "program": "dft", "energy_above_hull_meV_per_atom": 248, "band_gap_eV": 2.37, "magnetic_order": "none"}, "notes_on_the_results": {"notes": ["With 2% less and more volume (steps of 0.02 in ln V), and the shape and atoms relaxed, the pressure changes by +0.28 and −0.24 GPa, which is a bulk modulus of 12.9 GPa. Each 1% of volume changes a by 0.65%, b by 0.37% and c by 0.20%, and the angles too.", "The r²SCAN+rVV10 gap changes by −33 meV when squeezed and by +32 meV when stretched, so dE/d ln V is 1.63 eV and dE/dP is −126.4 meV per GPa.", "The least direct gap changes by −28 meV when squeezed and by +25 meV when stretched, so its dE/d ln V is 1.30 eV and its dE/dP is −101.0 meV per GPa."]}, "run_times": {"this_property": ["r²SCAN+rVV10 relaxation in a fixed cell, 11 runs (52 atoms, 100 k-points): from 26 s (1 step) to 3.1 min (11 steps) on 16 vCPUs (Intel Xeon), summing to 20 min.", "r²SCAN+rVV10 single point with band energies, 3 runs (52 atoms, 24 k-points, bands at 39 k-points): 13 to 15 s each on 16 vCPUs (Intel Xeon), summing to 43 s.", "Together these used 5.6 vCPU-hours."]}}